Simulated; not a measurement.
{"formula": "KTe2O6", "space_group": "C2/m", "property": "Bader charges", "method": {"name": "r²SCAN, with Bader's analysis of the density", "program": "our DFT code", "known_error": "In our tests on over 100 crystals, our DFT code's and VASP's mean charges of an element differed by 0.01 e in the median, and by about 0.3 e at most, in perchlorates, where our DFT code's match a calculation with all the electrons."}, "notes": ["Sites are numbered by element in the order of the structure's list, and are given only where an element's atoms differ by 0.05 e or more.", "A Bader charge is not an oxidation state: in a salt it's usually smaller, and in an alloy it also counts how the atoms share the space.", "Our own script averages the atoms' charges, and gives any maximum of the density on a bond between two like atoms of a non-metal or metalloid to those atoms.", "The values leave out spin–orbit coupling.", "The remaining notes are on the crystal's structure and ground state.", "The gap in r²SCAN is typically 20 to 30% too narrow, by our tests."], "caution": "The crystal's structure or ground state is in some doubt; see the notes after the results.", "structure": {"cell": {"a": 12.428, "b": 7.268, "c": 12.127, "beta": 106.7}, "sites": [["K", "4i", 0.0575, 0, 0.6865], ["K", "4i", 0.4092, 0, 0.8083], ["Te", "2a", 0, 0, 0], ["Te", "2d", 0, 0.5, 0.5], ["Te", "4e", 0.25, 0.25, 0], ["Te", "4f", 0.25, 0.25, 0.5], ["Te", "4i", 0.2375, 0, 0.2599], ["O", "4i", 0.0843, 0, 0.1597], ["O", "4i", 0.2401, 0, 0.5561], ["O", "4i", 0.3025, 0, -0.0019], ["O", "4i", 0.4964, 0, 0.3499], ["O", "8j", 0.0886, 0.1884, 0.9569], ["O", "8j", 0.1156, 0.2972, 0.5418], ["O", "8j", 0.1664, 0.1876, 0.3452], ["O", "8j", 0.2392, 0.2649, 0.8428]], "relaxed_in": "r²SCAN", "starting_structure": "a measured one from the Crystallography Open Database"}, "values": {"mean_charges_e": {"K": 0.91, "Te": 3.22, "O": -1.23}, "charges_of_unlike_sites_e": {"Te1": 3.51, "Te2": 3.38, "Te3": 3.47, "Te4": 3.46, "Te5": 2.51, "O1": -1.23, "O2": -1.25, "O3": -1.25, "O4": -1.17, "O5": -1.23, "O6": -1.25, "O7": -1.21, "O8": -1.21}, "mean_basin_volumes_Å3": {"K": 21.5, "Te": 10.0, "O": 14.9}}, "ground_state": {"method": "r²SCAN", "program": "our DFT code", "energy_above_hull_meV_per_atom": 0, "magnetic_order": "none"}, "notes_on_the_results": {"notes": ["The remaining notes are on the crystal's structure and ground state.", "Learned potentials relaxed some other structures of this formula and put them higher, and DFT didn't calculate them, so one may still be lower."]}, "run_times": {"this_property": ["Our DFT code, r²SCAN single point with Bader charges (36 atoms, 72 k-points): 24 s on 16 vCPUs (AMD EPYC)."]}}